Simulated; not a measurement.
{"film": "amorphous In₂O₃", "defect": "one H in an oxygen vacancy", "method": "Plane-wave PAW DFT in VASP 6.6.1, with the potentials In_d, Ga_d_GW, Zn, O and H, at 450 eV, in a periodic amorphous cell of about 72 metal atoms, made self-consistent at the one k-point (¼, ¼, ¼). Each run begins with a rough one in PBEsol, which in a charged cell gives a BRMIX warning, as it starts from neutral atoms. Every run is a single point at a structure that r²SCAN relaxed in our DFT code, in a cell that a learned potential had quenched. A defect's structure is a minimum from a search about one site. It needn't be the lowest there, nor its charge the stable one. The cell has one defect for about 100 O, and a uniform background cancels any charge. Its O are matched to the perfect film's by the least movement, which also names any vacant site, and a distance from the defect is from the nearest of that site and its H. r²SCAN and LAK are meta-GGAs, and HSE06 is a screened hybrid. A shift is a core electron's binding energy, as XPS sees it, less its element's mean in the perfect cell. An initial-state shift has no hole, and is that of the depth of r²SCAN's 1s level, for the metals too. A shift with the hole comes from the cost in total energy of taking an electron from one atom's O 1s, In 3d, Ga 2p or Zn 2p shell and out of the cell, while the valence electrons relax, without spin, and the atoms and the other core electrons are held. That cost less the 1s level's depth is set against its mean over eight O, or two atoms of that metal, drawn at random from the perfect cell, and the difference is added to the initial-state shift. A defect's cell is aligned with the perfect one on the levels of the half of the atoms that lie furthest from the defect. The atoms described are any hydroxyl's O, the nearest metal to any H on metal and, where electrons are trapped, the nearby metal or pair of metals whose spheres gain most s electrons in r²SCAN. Beside an H, those must also match the metals that hold the electrons in our DFT code. If that leaves no O or no metal, the most changed one is added, which is that within 4 Å whose 1s level the defect moves most, up or down. In, Ga and Zn count as bonded to O within 2.65, 2.35 and 2.5 Å, and to H within 2.45, 2.2 and 2.25, and H to O within 1.3.", "film's_making": "The film is modelled by 7 cubic, periodic and stoichiometric cells of 180 atoms, with no surface and no hydrogen of their own. A learned potential cooled each from a melt, at 30 K/ps from 1,900 to 700 K, at no pressure. Most compositions were cooled more slowly, but those like this one then tend to crystallise. 5 more of this film's cells were dropped for beginning to crystallise. r²SCAN relaxed the cells to zero pressure, though a cube keeps a shear stress of about 1 GPa, and aged them: it put a vacancy (neutral, and +2) or a proton at each O, or a hydride beside each metal atom, relaxed, undid that and relaxed again, and kept any form that was over 0.04 eV lower with no O–O or metal–metal bond. A wider search can still find lower ones. A sputtered or ALD film isn't made so, and its structure may differ.", "known_errors": "An initial-state shift can have the wrong sign beside a defect: in our first 450 or so defects, r²SCAN's hole added 0.4 to 1.0 eV at a hydroxyl, and took 0.3 to 1.0 eV from a metal with trapped electrons, 0.2 ± 0.1 from a hydride's metal and 0.1 ± 0.2 from an O beside a vacancy. Beside a charged defect that was alone, with no free carriers, the shifts would be roughly 0.2 eV higher for each positive charge and lower for each negative one, which can be 100% of them, and that isn't added. The few drawn atoms leave the zero of the shifts with a hole unsure by about 0.04 eV, or 8% of a shift of 0.5 eV. In five defects' cells, a cutoff of 600 eV or four k-points moved r²SCAN's shifts by at most 0.01 eV, or 2% of their mean size. Between gases, such shifts were within about 5% of those of PySCF with all electrons, though each metal had only two or three gases. No larger cell was tried, and no second code has repeated a film.", "lab_check": "Against hydroxyls' measured O 1s shifts in eight crystalline hydroxides and oxyhydroxides, r²SCAN's were 14% (0.16 eV) off on average, mostly too small, which passes our bar of 25%. LAK's and HSE06's were 12% off. In amorphous InGaZnO₄, ZnGa₂O₄ and ZnAl₂O₄, seven separations of O 1s from a metal's line, less the same in that metal's own oxide, were 92% (0.23 eV) off in r²SCAN, which misses that bar, though the sources themselves scatter by 0.1 to 0.3 eV. The shifts of metal–metal bonds in GaSe and InSe had the right sign and were 33% too small, but are too few for a test. No shift at a vacancy or a hydride was checked.", "series": "XPS shifts: single H atoms in oxygen vacancies in amorphous In₂O₃", "cell": {"name": "cell 6, site 78", "atoms_with_no_defect": "In72 O108", "side_Å": 13.45, "film's_density_g/cm³": 6.77}, "charge": "+1", "hydrogen_is": "H on metal", "metals_about_the_vacant_site_in_the_perfect_film": "In4", "atoms_within_4_Å_of_the_defect_or_described_below,_by_their_numbers_in_this_cell,_xyz_in_Å": "the vacant site: 0.44 -0.02 0.16; H 179: 0.00 0.00 0.00; In 58: -0.88 -0.39 -1.61; In 64: -0.30 -0.28 1.89; In 41: 2.30 -1.04 -0.59; O 170: 1.68 -1.16 1.71; O 119: 0.98 1.47 2.20; In 33: 1.55 2.40 0.22; O 85: 1.15 -0.51 -2.40; O 160: 3.02 0.88 0.19; O 122: 0.43 2.38 -1.50; O 128: -2.46 0.43 1.42; O 115: -1.97 -2.05 -0.77; O 96: -2.40 1.01 -1.59; O 167: 1.18 -2.92 -0.53; O 163: -1.44 -2.14 1.82; In 59: 2.92 0.49 2.38; In 10: -0.71 -3.51 0.30; In 7: -2.84 2.20 0.31; In 71: -3.32 -1.69 0.96; O 150: -1.45 3.21 1.66; O 112: -1.46 -1.37 -3.43", "atoms": [{"line": "O 1s of atom 119", "is": "the most changed O within 4 Å", "neighbours_(and_how_many_O_each_metal_has)": "In at 2.08 Å (5 O), In at 2.18 Å (5 O), In at 2.19 Å (5 O), In at 2.27 Å (5 O)", "from_the_defect_Å": 2.58, "in_the_perfect_film": "In at 2.06 Å (5 O), In at 2.15 Å (5 O), In at 2.20 Å (5 O), In at 2.33 Å (6 O)", "moved_from_there_Å": 0.26, "initial-state_shift_in_r²SCAN_eV": 0.82, "of_which_the_change_from_the_perfect_film_eV": 0.34, "shift_with_the_hole_eV": {"r²SCAN": 0.72, "LAK": 0.75, "HSE06": 0.76}}, {"line": "In 3d of atom 58", "is": "the nearest metal to an H on metal", "neighbours": "O at 2.06, 2.14, 2.16 and 2.18 Å; H at 1.88 Å; nearest metal In at 3.21 Å", "from_the_defect_Å": 1.88, "in_the_perfect_film": "O at 2.06, 2.12, 2.19, 2.20 and 2.20 Å; nearest metal In at 3.24 Å", "moved_from_there_Å": 0.14, "initial-state_shift_in_r²SCAN_eV": 0.47, "of_which_the_change_from_the_perfect_film_eV": 0.27, "shift_with_the_hole_eV": {"r²SCAN": 0.29, "LAK": 0.29, "HSE06": 0.3}}], "other_atoms_within_4_Å": {"columns": "the atom (and its neighbours), its distance from the defect in Å, its initial-state shift in r²SCAN, and the change in that from the perfect film, in eV", "rows": ["In 64 (5 O and 1 H, was 5 O) 1.90 0.45 0.19", "In 41 (6 O) 2.25 0.48 0.16", "O 170 (In4) 2.30 -0.12 -0.04", "In 33 (5 O, was 6 O) 2.66 0.26 0.03", "O 85 (In4) 2.70 0.53 0.23", "O 160 (In4) 2.73 0.65 0.11", "O 122 (In3) 2.85 -0.26 0.17", "O 128 (In4) 2.87 0.22 0.00", "O 115 (In4) 2.94 0.17 0.02", "O 96 (In4) 3.04 0.08 0.08", "O 167 (In4) 3.08 0.42 0.13", "O 163 (In4) 3.16 0.28 -0.07", "In 59 (5 O) 3.37 0.39 0.13", "In 10 (6 O) 3.59 -0.04 0.04", "In 7 (6 O) 3.60 0.17 0.14", "In 71 (6 O) 3.85 -0.15 -0.28", "O 150 (In4) 3.89 -0.28 -0.03", "O 112 (In4) 3.97 0.28 0.10"]}, "initial-state_shifts_in_r²SCAN_of_the_cell's_107_O": {"mean_change_from_the_perfect_film_of_the_12_within_4_Å_eV": 0.09, "greatest_eV": {"here": 0.82, "at_the_same_sites_in_the_perfect_film": 0.74}, "number_over_+0.8_eV": {"here": 1, "at_the_same_sites_in_the_perfect_film": 0}}, "rough_addition_to_the_shifts_beside_the_defect_if_it_were_alone,_with_no_background_or_free_carriers,_as_a_point_charge_in_the_film's_calculated_static_permittivity_eV": 0.16, "mean_seconds_for_one_hole_on_16_vCPUs,_with_the_last_two_starting_from_r²SCAN's_orbitals": {"the start in PBEsol": 300, "r²SCAN": 462, "LAK": 617, "HSE06": 2360}, "run_times": ["r²SCAN ground state, with core levels and field gradients, in VASP, 2 runs (180 atoms): 550 to 648 s each on 16 vCPUs (AMD EPYC).", "single points with a core hole in r²SCAN, then LAK, then HSE06, in VASP, 2 runs (180 atoms): 3,229 to 4,252 s each on 16 vCPUs (AMD EPYC, Intel Xeon).", "LAK ground state, with core levels and field gradients, in VASP (180 atoms): 521 s on 16 vCPUs (Intel Xeon).", "HSE06 ground state, with core levels and field gradients, in VASP (180 atoms): 3,277 s on 16 vCPUs (AMD EPYC)."]}